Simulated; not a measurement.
{"formula": "Ba4InO2", "space_group": "Ima2", "property": "electric field gradients and quadrupole couplings", "method": {"name": "r²SCAN+rVV10", "program": "dft", "known_error": "In our tests on 74 crystals, none a known magnet or with a U, 83 quadrupole couplings lay typically 10% from the measured ones, but small ones can be far off, and in four salts with nearly degenerate d orbitals Fe's Mössbauer splittings were mostly 1.6 to 3 times too large."}, "notes": ["The gradients are for atoms at rest. Vzz is the tensor's principal value of largest size. A coupling is the size of eQVzz/h, for the isotope's tabulated quadrupole moment Q (Stone, IAEA, INDC(NDS)-0833, 2021). A site's number counts its element's sites in the structure's order.", "Spin–orbit coupling is left out, which can move the gradients at and beside In. In our tests it moved some heavy elements' by next to nothing, and Bi's in Bi₂Se₃ by over half.", "The gradients are those of the magnetic state, whose order, uneven filling of the orbitals or slight distortion can give a site a gradient or an asymmetry that the structure's symmetry forbids. Where it makes a site's atoms differ, the largest is given. An NQR line leaves out the hyperfine field of that order, which would split it.", "The remaining notes are on the crystal's structure and ground state.", "r²SCAN+rVV10 can give a metal moments that are too large, or that the real one lacks, and can choose the wrong order."], "caution": "Some of these results are doubtful; see the notes after them.", "structure": {"cell": {"a": 7.434, "b": 19.073, "c": 6.18}, "sites": [["Ba", "4a", 0, 0, 0], ["Ba", "4b", 0.25, 0.108, 0.4711], ["Ba", "8c", 0.0125, 0.1967, 0.9692], ["In", "4b", 0.25, 0.6051, 0.9813], ["O", "4b", 0.25, 0.0971, 0.0427], ["O", "4b", 0.25, 0.2289, 0.6819]], "relaxed_in": "r²SCAN+rVV10", "starting_structure": "a calculated one from the Alexandria database"}, "values": {"sites": {"Ba1": {"Vzz_1e21_V_per_m2": -21.6, "asymmetry": 0.43, "isotope": "137Ba", "quadrupole_coupling_size_MHz": 123, "highest_NQR_line_MHz": 63.5}, "Ba2": {"Vzz_1e21_V_per_m2": -15.6, "asymmetry": 0.12, "isotope": "137Ba", "quadrupole_coupling_size_MHz": 89.2, "highest_NQR_line_MHz": 44.7}, "Ba3": {"Vzz_1e21_V_per_m2": -8.85, "asymmetry": 0.15, "isotope": "137Ba", "quadrupole_coupling_size_MHz": 50.5, "highest_NQR_line_MHz": 25.3}, "In": {"Vzz_1e21_V_per_m2": 10.8, "asymmetry": 0.52, "Vzz_axis": "along a (towards a neighbouring Ba)", "isotope": "115In", "quadrupole_coupling_size_MHz": 202, "highest_NQR_line_MHz": 32.8}, "O1": {"Vzz_1e21_V_per_m2": 2.27, "asymmetry": 0.24, "isotope": "17O", "quadrupole_coupling_size_MHz": 1.4, "highest_NQR_line_MHz": 0.416}, "O2": {"Vzz_1e21_V_per_m2": -1.69, "asymmetry": 0.99, "isotope": "17O", "quadrupole_coupling_size_MHz": 1.05, "highest_NQR_line_MHz": 0.277}}}, "ground_state": {"method": "r²SCAN+rVV10", "program": "dft", "energy_above_hull_meV_per_atom": 61, "magnetic_order": "antiferromagnetic"}, "notes_on_the_results": {"notes": ["By Löwdin's projections, In's p orbital along the axis of Vzz holds 0.64 electrons, and the two across it 0.90 each on average. These counts move charge from anions to cations, so they compare only between sites with like neighbours, and to about 0.03 electron. In our tests such counts followed large changes of a gradient, but not always those of about 10%.", "At Ba1, Ba2, Ba3, O1 and O2, a coarser mesh of k-points may change the gradient by up to a quarter, or by 0.04 × 10²¹ V/m² where it is small.", "Where the asymmetry is near 1, Vzz's sign and axis say little.", "The remaining notes are on the crystal's structure and ground state.", "The crystal's relaxation began in space group Cc with 14 atoms in the primitive cell, and ended within 0.03 Å of the higher symmetry of space group Ima2.", "In its magnetic order, a distortion strains the crystal by up to 0.2%, which is averaged out in the structure that is given."]}, "run_times": {"this_property": ["r²SCAN+rVV10 single point with electric field gradients, 2 runs (28 atoms, spin-polarised): 6.2 min (80 k-points) and 16 min (140 k-points) on 16 vCPUs (AMD EPYC).", "r²SCAN+rVV10 single point (28 atoms, 120 k-points, spin-polarised): 13 min on 16 vCPUs (AMD EPYC).", "Together these used 9.2 vCPU-hours."]}}